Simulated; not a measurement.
{"formula": "Cu3MnS4", "space_group": "P-43m", "property": "orbital make-up of the electronic states", "method": {"name": "r²SCAN, with Löwdin's projections of the states", "program": "our DFT code", "known_error": "In our tests on 61 crystals, our DFT code and VASP agreed within 0.05 eV on a centre and 1 point on a share nine times in ten, but another choice of orbitals often changes a share by 10 to 60% of itself, and typically moves a centre by 0.1 eV, or by 0.3 for an early metal's d and 0.7 for a metal's p."}, "notes": ["Our DFT code projects the states on free atoms' orbitals, made orthogonal by Löwdin's method, and our own script averages over energy, so counts and shares are approximate.", "A shell's centre is the mean energy of the middle 80% of its filled states, over all its element's atoms, and its marks are the means around their 10% and 90% points. Its count includes its share of the bonds, so a formally empty shell has one too.", "Energies are from the valence-band top, and states are counted down to −12 eV, or −17 for S 3p. A shell may have gaps between its marks, so its centre is a mean and needn't be a level. Weight in a distant band can pull a mark far out, and the centre too.", "The shares of the highest filled and the lowest empty state are means over any states that are degenerate with them. Those within 0.3 eV can differ, since a flatter band nearby can outweigh that state.", "The rest of the states lies in shells that aren't named, such as most elements' outer s, or in no orbital, as between the atoms. Most metals' empty p shells aren't projected on, so their neighbours' counts and shares take in part of that weight.", "The remaining notes are on the crystal's structure and ground state.", "r²SCAN can choose the wrong magnetic order, or give one to a crystal that really has none."], "caution": "The crystal's structure or ground state is in some doubt; see the notes after the results.", "values": {"filled_shells": {"Cu 3d": {"electrons_per_atom": 9.6, "centre_eV": -2.68, "lower_mark_eV": -4.6, "upper_mark_eV": -1.3}, "Mn 3d": {"electrons_per_atom": 5.6, "centre_eV": -3.25, "lower_mark_eV": -5.6, "upper_mark_eV": -1.0}, "S 3p": {"electrons_per_atom": 4.7, "centre_eV": -4.03, "lower_mark_eV": -5.8, "upper_mark_eV": -0.9}}, "shares_within_0.3_eV_of_the_valence_band_top_percent": {"S 3p": 51, "Cu 3d": 35, "Mn 3d": 11, "the rest": 3}, "shares_within_0.3_eV_of_the_conduction_band_bottom_percent": {"S 3p": 50, "Mn 3d": 29, "Cu 3d": 15, "the rest": 6}, "shares_of_the_highest_filled_state_percent": {"S 3p": 53, "Cu 3d": 29, "Mn 3d": 17, "the rest": 2}, "shares_of_the_lowest_empty_state_percent": {"S 3p": 51, "Mn 3d": 30, "Cu 3d": 14, "the rest": 5}}, "structure": {"cell": {"a": 5.402}, "sites": [["Cu", "3c", 0, 0.5, 0.5], ["Mn", "1b", 0.5, 0.5, 0.5], ["S", "4e", 0.2673, 0.2673, 0.2673]], "relaxed_in": "r²SCAN", "starting_structure": "a calculated one, made by putting other elements into a structure from the Materials Project or the Crystallography Open Database and relaxing it with the learned potential PET-OMat"}, "ground_state": {"method": "r²SCAN", "program": "our DFT code", "energy_above_hull_meV_per_atom": 38, "magnetic_order": "antiferromagnetic"}, "notes_on_the_results": {"notes": ["The remaining notes are on the crystal's structure and ground state.", "Another structure of this formula, one built by analogy in space group I-42m, lies 23 meV per atom below the crystal.", "Without a U, the gap in r²SCAN of a compound with moments on an open d shell can be several times too narrow."]}, "run_times": {"this_property": ["Our DFT code, r²SCAN single point with density of states (16 atoms, 108 k-points, 500-point k-mesh for the density of states, spin-polarised): 59 s on 16 vCPUs (AMD EPYC)."]}}